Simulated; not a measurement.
{"formula": "ScAgGa2", "space_group": "Pnma", "property": "optical response and colour of a metal", "method": {"name": "r²SCAN", "program": "dft", "known_error": "In our tests on 21 metals, its reflectance near 633 nm missed the measured one by 4 percentage points in the median, but by 19 to 28 in copper, TiN and AuAl₂, and in an earlier test by 38 in VN."}, "notes": ["The spectrum is that of independent particles, without local fields or spin–orbit coupling. The free electrons' damping isn't calculated, but taken as 0.1 eV. The transitions between bands are smeared by 0.1 eV, and their lifetimes, which would smooth peaks and dips, are left out.", "A reflectance is a flat surface's at normal incidence, and the colour is that of its mirror reflection in daylight. They and ε are means over polarisations. The film is free-standing and has that mean ε, and the sunlight is AM1.5G. The sphere is far smaller than the wavelength, and a value for a range is a mean over photon energy.", "r²SCAN puts the filled d bands of Ag too high, so any transitions from them begin too low, in a true metal by some tenths of an eV."], "caution": "Some of these results are doubtful; see the notes after them.", "structure": {"cell": {"a": 6.771, "b": 4.147, "c": 9.964}, "sites": [["Sc", "4c", 0.2241, 0.25, 0.1822], ["Ag", "4c", 0.4476, 0.25, 0.9068], ["Ga", "4c", 0.0641, 0.25, 0.8401], ["Ga", "4c", 0.3015, 0.25, 0.4683]], "relaxed_in": "r²SCAN", "starting_structure": "a guess, made by putting other elements into another crystal's structure, and relaxing or resizing it with learned potentials"}, "values": {"unscreened_plasma_energy_of_free_electrons_eV": null, "polarisation_of_plasmon_and_onset": "none, as they are those of the mean ε", "lowest_plasmon_eV": null, "interband_onset_eV": null, "reflectance_percent": {"450 nm": 58, "550 nm": 59, "633 nm": 58, "650 nm": 58}, "permittivity_at_633_nm": {"ε1": 4.9, "ε2": 31}, "interband_ε2": {"0.5 eV": 39, "0.75 eV": 39, "1 eV": 35, "1.25 eV": 36, "1.5 eV": 34, "2 eV": 31, "3 eV": 17, "5 eV": 8.4}, "colour_CIELAB": {"L*": 81, "a*": -2, "b*": 1, "C*": 2}, "sunlight_absorbed_by_an_opaque_piece_percent": 42, "daylight_through_a_10_nm_film_percent": 14, "width_of_hyperbolic_range_eV": 0.0, "absorption_of_a_small_sphere_in_water_um2_per_um3": {"400 to 700 nm": 11, "700 to 1350 nm": 3.2}, "mean_interband_ε2_from_800_to_2500_nm": 36}, "ground_state": {"method": "r²SCAN", "program": "dft", "energy_above_hull_meV_per_atom": 5, "magnetic_order": "none"}, "notes_on_the_results": {"notes": ["In this method it is a semimetal, whose few free carriers depend on how the Fermi level is smeared. Their plasma energy comes out about 1.4 eV (1.6 along a, 1.6 along b and 1.0 along c), which is too rough to count as a value, and the plasmon gets none either.", "The mean ε₂ of the transitions between bands is already over 1 at 0.3 eV, the lowest energy that is looked at, so no onset is given.", "At 633 nm, depending on the polarisation, it reflects 59% along a, 54% along b and 61% along c, a contrast of 8 points by the unrounded values.", "The absorption of a small sphere of it in water has no strong, clear peak between 0.5 and 5 eV, but rises to 62 μm² per μm³ by 5 eV. The sphere's plasmon needs ε₁ near −3.5 and a small ε₂.", "From 2.72 eV to 3.32 eV, ε₁ is negative for one polarisation and positive for another, and that is the widest of several such stretches. But to count as hyperbolic it has to be larger in size than ε₂ in both, and no such range is 0.05 eV wide. Within that stretch it comes nearest at 3.20 eV, where ε is −5.6 + 17i along a, 2.0 + 19i along b and −3.6 + 14i along c."]}, "run_times": {"this_property": ["r²SCAN single point with independent-particle optics (16 atoms, 240 k-points, 120-point k-mesh for the optics, 215 bands, k·p interpolation between the k-points): 56 s on 16 vCPUs (AMD EPYC)."]}}